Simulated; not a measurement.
{"formula": "Ag3SI", "space_group": "R3", "property": "lattice thermal conductivity", "of": {"temperature_K": 300}, "method": {"name": "the phonons' Boltzmann equation by relaxation times, with three-phonon and isotope scattering, and wave-like tunnelling between branches, on forces from r²SCAN", "program": "The DFT code and phono3py 4.13, with our own scripts for the force constants", "known_error": "In our tests near 300 K, some in PBEsol, crystals that were too anharmonic for this method or had imaginary modes came out at 0.3 to 4 times the measured value."}, "notes": ["Wavevectors q are in the reciprocal axes of the conventional cell.", "The values leave out spin–orbit coupling.", "The remaining notes are on the crystal's structure and ground state.", "A real form can lie above another if it is made at high pressure or temperature. DFT can also misrank two forms, as r²SCAN puts rutile above anatase, and hcp Co above bcc.", "r²SCAN puts Cu's and Ag's filled d levels too high, so such a compound's gap is typically 0.6 to 1.1 eV too narrow, and can close.", "With spin–orbit coupling a gap in r²SCAN is usually too narrow, so it needn't be nearer the real one than the gap without."], "caution": "Some of these results are doubtful; see the notes after them.", "values": {"conductivity_W_per_m_K": null}, "structure": {"cell": {"a": 6.919, "c": 8.551}, "sites": [["Ag", "9b", 0.0536, 0.4614, 0], ["S", "3a", 0, 0, 0.5562], ["I", "3a", 0, 0, 0.0146]], "relaxed_in": "r²SCAN", "starting_structure": "a measured one from the Crystallography Open Database"}, "ground_state": {"method": "r²SCAN", "program": "dft", "energy_above_hull_meV_per_atom": 31, "magnetic_order": "none"}, "notes_on_the_results": {"notes": ["The conductivity isn't settled, since the fitted force constants give imaginary phonons, among them one of 3i cm⁻¹ at q = (0, 1/2, 1) (in the Brillouin zone of R3), with 94% of its kinetic energy on Ag, which may be the fit's error or a real instability.", "With the imaginary modes simply left out, phono3py gives 0.24 W/(m K) at 300 K, as a mean over directions, with principal values from 0.20 to 0.26. That is by relaxation times and tunnelling, and without four-phonon scattering. It may be far off, and counts as no value. In our test in DFT, five real crystals with modes of up to 110i cm⁻¹ came out at 0.3 to 1.9 times their measured conductivities.", "Its harmonic spectrum, by frozen waves, leaves it unsettled whether any mode is imaginary. The lowest came out at 7i cm⁻¹ at q = (0, 1/2, 1).", "The remaining notes are on the crystal's structure and ground state.", "Another structure of this formula, one from the Materials Project in space group P2_1, lies 10 meV per atom below the crystal."]}, "run_times": {"this_property": ["Drawing of randomly displaced supercells: 2 s on 4 vCPUs (AMD EPYC).", "r²SCAN single point, 230 runs: from 10 s (20 atoms, 2×2×2 k-mesh) to 50 s (30 atoms, 12 k-points) on 4 vCPUs, summing to 99 min.", "r²SCAN single point, 12 runs (30 atoms): from 8 s (16 k-points) to 23 s (3×3×3 k-mesh) on 16 vCPUs (AMD EPYC), summing to 3.0 min.", "r²SCAN DFPT permittivity and Born charges with their ground state (5 atoms, 196 k-points, further k-points of its own for the field's response): 30 s on 16 vCPUs (AMD EPYC).", "phono3py, harmonic phonons, after a fit of force constants to given forces (5 atoms, 3,267 q-points): 63 s on 16 vCPUs (AMD EPYC).", "phono3py, phonon Boltzmann transport by relaxation times with three-phonon scattering, after a fit of force constants to given forces (5 atoms, 3,267 q-points): 4.8 min on 16 vCPUs (AMD EPYC).", "Together these used 9.1 vCPU-hours."]}}